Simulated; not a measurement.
{"formula": "RhPt", "space_group": "I4_1/amd", "property": "plasma frequency and Fermi velocity", "method": {"name": "r²SCAN", "program": "The DFT code and BoltzTraP2 26.3.1", "known_error": "In our tests on 28 metals, its plasma frequencies missed the measured ones by 13% in the median and were mostly too high, most of all in the magnets Fe and FeSn, at 1.7 and 2.6 times the measured."}, "notes": ["BoltzTraP2 interpolated the bands from 6022 irreducible k-points. The sums over the Fermi surface are at 300 K, without spin–orbit coupling. The plasma frequency is Drude's, unscreened. All electrons are taken to have one mean free path λ, which isn't calculated. Correlations that make electrons heavier are left out."], "structure": {"origin_choice": 2, "cell": {"a": 3.867, "c": 7.756}, "sites": [["Rh", "4a", 0, 0.75, 0.125], ["Pt", "4b", 0, 0.25, 0.375]], "relaxed_in": "r²SCAN", "starting_structure": "a calculated one from the Open Quantum Materials Database"}, "values": {"plasma_frequency_eV": 7.83, "rms_fermi_velocity_1e5_m_per_s": 4.61, "resistivity_times_mean_free_path_1e-16_ohm_m2": 4.06, "lowest_plasma_frequency_eV": 7.08, "highest_plasma_frequency_eV": 8.17, "resistivity_times_mean_free_path_along_best_axis_1e-16_ohm_m2": 3.8, "resistivity_times_mean_free_path_along_worst_axis_1e-16_ohm_m2": 4.7}, "ground_state": {"method": "r²SCAN", "program": "dft", "energy_above_hull_meV_per_atom": 0, "magnetic_order": "none"}, "notes_on_the_results": {"notes": ["The plasma frequency is 8.17 eV in the ab plane and 7.08 along c, with a root mean square of 7.83. On their own k-mesh, these sums have 1.60 states per eV and atom at the Fermi level.", "The resistivity times λ is 3.80 × 10⁻¹⁶ Ω m² in the ab plane and 4.70 along c, with a harmonic mean of 4.06."]}, "run_times": {"this_property": ["r²SCAN single point with band energies, 7 runs (4 atoms, 800 k-points): from 5 s (bands at 114 k-points) to 19 s (bands at 725 k-points) on 4 vCPUs (Intel Xeon), summing to 96 s.", "r²SCAN single point with band energies, 6 runs (4 atoms, 800 k-points): from 6 s (bands at 1,020 k-points) to 14 s (bands at 1,506 k-points) on 16 vCPUs, summing to 58 s.", "BoltzTraP2, band interpolation and Boltzmann transport, 4 runs (4 atoms, 7 bands): from 8 s (114 irreducible k-points) to 49 s (2,041 irreducible k-points) on 4 vCPUs (AMD EPYC), summing to 86 s.", "BoltzTraP2, band interpolation and Boltzmann transport (4 atoms, 7 bands, 6,022 irreducible k-points): 2.5 min on 32 vCPUs (Intel Xeon).", "Together these used 1.8 vCPU-hours."]}}